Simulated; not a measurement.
{"formula": "La3BeAlS7", "space_group": "P6_3", "property": "point defect", "of": {"defect": "La vacancy"}, "method": {"name": "r²SCAN supercell at one k-point, searched from several starting structures in PBEsol, corrected for its size, and set against HSE06's band edges", "program": "VASP 6.6.1, with our DFT code for the band edges and the permittivity, and pydefect 0.10.1 for the correction"}, "notes": ["Charges from +3 to −3 were calculated, in a supercell of 48 atoms whose images lie 10.2 Å apart. There, at one mean-value k-point, away from Γ, VASP relaxed 66 defect structures with PBEsol, and then, with r²SCAN, the best at each charge that the defect held. A relaxation stops, often at its first step in the second functional, once it is predicted to gain under 4 meV more in the first or 8 meV in the second, and that gain is counted. One that runs out of steps may have up to 50 meV left. The size correction (after Kumagai and Oba) uses a static permittivity of 16.6 to 19.7 by axis.", "Only the nearest neighbours are listed, so longer bonds may be left out.", "The remaining notes are on the crystal's structure and ground state.", "The gap in r²SCAN is typically 20 to 30% too narrow, by our tests."], "caution": "Some of these results are doubtful; see the notes after them.", "values": {"stable_charges": null, "transition_levels": null, "formation_energy_with_fermi_level_at_valence_band_top_eV": null, "formation_energy_with_fermi_level_in_mid_gap_eV": null}, "structure": {"cell": {"a": 10.198, "c": 5.989}, "sites": [["La", "6c", 0.1411, 0.3916, 0], ["Be", "2b", "1/3", "2/3", 0.4126], ["Al", "2a", 0, 0, 0.2956], ["S", "2b", "1/3", "2/3", 0.7633], ["S", "6c", 0.0785, 0.2153, 0.5527], ["S", "6c", 0.1125, 0.5925, 0.2845]], "relaxed_in": "r²SCAN", "starting_structure": "a calculated one from the Materials Project"}, "ground_state": {"method": "r²SCAN", "program": "our DFT code", "energy_above_hull_meV_per_atom": 66, "magnetic_order": "none"}, "notes_on_the_results": {"notes": ["The band edges are HSE06's, by our DFT code, 3.0 eV apart. Aligned by the mean electrostatic potential, HSE06's valence-band top lies 0.34 eV below r²SCAN's, and its conduction-band bottom 0.14 eV above r²SCAN's, whose gap is 2.53 eV with the supercell's settings. Unless it is said below, a deep level stays put while those edges move, so its depth changes by that edge's shift.", "The defect's levels aren't settled, since at a charge of +3 the whole cell rearranged. Started from the same rearrangement, the perfect supercell gains nothing that matters in PBEsol, so the rearrangement is the defect's own, and reaches too far for this cell.", "The study goes on without counting those runs of the defect, so none of the numbers below is settled. As the Fermi level rises through the gap, the defect's charge goes from +1 to −1, then −3. (+1/−1) lies 1.10 eV above the valence-band top and 1.91 eV below the conduction-band bottom. It takes more than one electron at once (negative U), and there the charge 0 lies 0.34 eV higher. (−1/−3) lies 1.52 eV above the valence-band top and 1.49 eV below the conduction-band bottom. It takes more than one electron at once (negative U), and there the charge −2 lies 0.24 eV higher with its hole self-trapped (and its self-interaction taken out).", "At a charge of −3, its 7 nearest S (at first 2.79 to 3.11 Å away) move about 0.1 Å outwards. At a charge of −1, one S atom nearby moves 1.3 Å, and then has 1 S at 2.09 Å, while one other S atom moves 0.7 Å away from the site. At a charge of +1, one S atom nearby moves 2.3 Å towards the site, and then has 2 S at 2.06 to 2.11 Å.", "Formation energy, not settled: 1.70 eV with the Fermi level in mid-gap (1.00 eV at the valence-band top and −2.78 eV at the conduction-band bottom), under the conditions of growth that favour the defect most, with a chemical potential, counted from the element at 0 K, of −5.81 eV for La, in equilibrium with solid La₂S₃ from the Materials Project and solid La₁₀S₁₉ from the Materials Project. Under the conditions that favour it least, it costs 2.97 eV more. Where the energy is below zero, the defect would form until it had moved the Fermi level. These energies put the crystal 65 meV per atom above its competing phases of other formulas, so it is taken as level with them, which narrows the chemical potentials' range or fixes them.", "At a charge of +1 the defect can capture an electron from the conduction-band bottom, which frees 1.57 eV. Its luminescence isn't settled, since its levels aren't, so these numbers are only for information. The atoms then move, by 4.9 amu^½ Å in mass-weighted distance, and give 1.35 eV to phonons, so the emission peaks at 0.22 eV. Of that relaxation, 0.17 eV is the correction for the cell's size, mostly for the ions' polarisation beyond it. The motion and its forces are only those within the cell. By the forces that set off that motion, the phonons' mean energy is 22 meV, and so the Huang–Rhys factor is 61. That makes the band 0.41 eV wide at half its height in the cold, and 0.64 eV at 300 K. The two states' parabolas cross 0.01 eV up, which is the classical barrier to capture without light. Any error in HSE06's gap passes into these energies. This capture is at the level (+1/0), 1.44 eV above the valence-band top and 1.57 eV below the conduction-band bottom. That isn't among the levels above, since the state at a charge of 0 misses being stable by 0.34 eV where it comes nearest. In that state, with one unpaired electron and 75% of the atoms' spin on two S, one S atom nearby moves 2.2 Å towards the site, and then has 1 S at 2.05 Å.", "At a charge of +3, +1 and −1 at least one starting structure didn't settle, or rearranged the whole cell, and is left out. At a charge of −1 or above, the vacancy's holes can bond the anions around it in many ways. So further starting structures brought those anions together, or moved one towards the empty site. The most promising new structures, if any, were also relaxed in r²SCAN, and count where it finds them clearly lower. A still lower one isn't ruled out. Much of the conduction-band bottom lies on La, whose 4f levels r²SCAN misplaces, so the defect's levels are less sure than usual.", "These further numbers aren't settled. Another state at a charge of +3 isn't counted, since the whole cell rearranged. If it is counted, then by r²SCAN's own states, at +3, +2, +1, 0, −1, −2 and −3, without the trapped one, (+3/+1) lies 0.56 eV above the valence-band top.", "The remaining notes are on the crystal's structure and ground state.", "The crystal lies 66 meV per atom above another structure of this formula, one from the Materials Project in space group P6_3 too but with its atoms arranged differently."], "on_the_method": {"known_error": "This sort of defect wasn't checked systematically, but donors' levels deeper than 0.1 eV were 0.4 eV from measured ones on average, and anion vacancies' 0.6 eV; formation energies were 0.5 eV off for Schottky and Frenkel pairs, nearly all in halides, and a like calculation of neutral oxygen vacancies was 0.8 eV off."}}, "run_times": {"this_property": ["Our DFT code, r²SCAN single point (24 atoms, 36 k-points): 31 s on 4 vCPUs (Intel Xeon).", "Our DFT code, HSE06 single point with band energies (24 atoms, 36 k-points, bands at 2 k-points): 1.7 min on 32 vCPUs (AMD EPYC).", "Our DFT code, r²SCAN single point with band energies (24 atoms, 45 k-points, bands at 4 k-points): 39 s on 4 vCPUs (Intel Xeon).", "Our DFT code, r²SCAN DFPT Γ-point phonons, permittivity and Born charges with their ground state (24 atoms, 45 k-points, further k-points of its own for the field's response): 2.8 min on 16 vCPUs (Intel Xeon).", "pydefect, finite-size charge corrections, 84 runs: 1 to 4 s each on 4 vCPUs, summing to 3.3 min.", "Its runs, timed or not, include those on the perfect crystal, and any on an element, but not those behind its hull of competing phases."]}}